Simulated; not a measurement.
{"step": "CH2CHCH2* → CH2CHCH* + H*", "face": "CoSi₂(111)", "about": "Part of a network of reactions for the thermal atomic layer deposition of CoSi2 on itself. The slab was cut from the crystal at rev-vdW-DF2's lattice (a = 5.349 Å), and is 10.7 Å thick, with its lowest 50% of atoms held and Si outermost. In rev-vdW-DF2 it had the lowest surface energy of 18 endings of 9 low-index faces that aren't polar, each in its smallest cell, at chemical potentials midway between those of the film's equilibria with its two neighbouring solids. In rev-vdW-DF2's tests of this slab with Cl, CO and an adatom, a finer k-mesh than the energies' moved an energy of adsorption by up to 0.02 eV (1.6%), a wider cell (where the site was the same) by 0.01 eV (1.2%), and more held layers by 0.09 eV (7.5%), where the percentages are of those energies' mean size.", "method": "Plane-wave PAW DFT in our DFT code. rev-vdW-DF2 made the structures and vibrations, from starts that learned potentials proposed, and r²SCAN+rVV10, optB88-vdW and RPBE are single points on those structures. optB88-vdW is close kin to rev-vdW-DF2, so their agreement shows little, and RPBE has no dispersion, so it binds large fragments too weakly. A star marks what is adsorbed. Each fragment is alone in its cell on a clean face, where a film that grows is crowded and rough. Energies are electronic, with no zero-point energy unless they say so. The slab is Co36Si72, with its lowest 54 atoms held, in a cell of 1.12 nm² by 27.5 Å, with a dipole correction. Its k-mesh is 2×2 shifted for structures and 3×3 shifted for energies, which are extrapolated from a Gaussian smearing of 0.2 eV. Each energy had a search for lower electronic states. rev-vdW-DF2's also tested for a magnet, and the other methods have spin only where it found one. Wavenumbers are with the slab held still, so by the reduced mass the stretch of a bond to one of its atoms is too low, by up to about half where that atom is much the lighter. Reactants and products are each at their lowest found, and apart, from runs that aren't among those timed here. Atoms count as bonded within 1.22 times the sum of their covalent radii plus 0.1 Å, and hollows of different stacking aren't told apart.", "search": "The learned potential PET-MAD began 18 scans and 40 guesses with the bonds half made, and refined the lowest, which it also tried at 24 other places. Another learned potential climbed from 32 copies of the lowest tops. DFT tried 4 of the lowest paths, and a lower one may exist. Moves between sites and conformers are taken to be faster than the step. One calculator jumped between all these structures, which is the likely cause of any warning on its trajectory's energy.", "known_errors": ["Against 15 barriers of small molecules on Ru, Rh, Ir and NiAl, derived from measurements (three are those of functionals that match molecular beams, one of them RPBE), the mean absolute error was 0.41 eV (46% of the mean size) in rev-vdW-DF2, 0.50 (55%) in r²SCAN+rVV10, 0.35 (39%) in optB88-vdW and 0.16 (18%) in RPBE. On average rev-vdW-DF2 put the 7 from the gas 0.56 eV (77%) too low, the 5 splittings on the surface 0.29 eV (31%) too low and the 3 recombinations 0.28 eV (22%) too high. In rev-vdW-DF2, 29 differences between them of over 0.2 eV (0.87 on average) were 58% off, and 86% had the right sign. So rev-vdW-DF2 missed our pass mark (0.2 eV and 25%, with differences under 50% off and 85% right in sign). RPBE met it. Trends between faces are barely tested. No measured case had a halogen, a precursor or a large ligand, or was on Mo or a silicide.", "A random 162 steps were searched again on PET-MAD alone, about three times as hard and from another seed. In rev-vdW-DF2 its top was over 0.1 eV lower (about 14% of a typical barrier) in 24, and that much higher in 11. Only 10 of the lower ones were converged saddles that lead to the products, and those were at most 0.5 eV lower.", "As a test of the program alone, VASP made r²SCAN+rVV10 single points on the same structures for 1099 steps of smaller fragments without spin. Its barriers differed from our DFT code's by a mean 0.004 eV (0.6% of their mean size), and by at most 0.03."], "outcome": "The top is a saddle that was converged on DFT's forces, with a negative curvature along its mode. DFT relaxations from its two sides gave the structures before and after it. Those could stop at 0.05 eV/Å, so either may be a shelf and no true minimum.", "top_above_the_reactants_eV": {"rev-vdW-DF2": 0.89, "r²SCAN+rVV10": 1.02, "optB88-vdW": 0.83, "RPBE": 0.72, "range": "0.30 eV, 35% of their mean size (0.19 eV without RPBE)"}, "reaction_energy_eV": {"rev-vdW-DF2": -0.05, "r²SCAN+rVV10": -0.12, "optB88-vdW": -0.05, "RPBE": 0.02, "range": "0.14 eV, of values near zero (0.07 eV without RPBE)", "signs": "too near zero to tell"}, "rates": {"about": "By transition-state theory, at kT/h over the highest in free energy of the top and the two sides, with no tunnelling, diffusion or count of equivalent paths. Where two fragments meet, a constant is per site, and is to be multiplied by both coverages. The adsorbate's atoms vibrate harmonically on a rigid slab, with imaginary modes and those under 50 cm⁻¹ raised to that, which understates the entropy of what is loosely bound.", "°C": [200, 300, 400], "forward": {"rev-vdW-DF2_zero_point_change_to_the_top_eV": -0.15, "rev-vdW-DF2_prefactor_over_the_top_at_300_°C_per_s": "4.4e+13", "log10_rate_constant_per_s": {"rev-vdW-DF2": [5.7, 7.1, 8.2], "r²SCAN+rVV10": [4.2, 6.0, 7.2], "optB88-vdW": [6.3, 7.7, 8.6], "RPBE": [7.5, 8.6, 9.5], "range": [3.3, 2.6, 2.3], "range_without_RPBE": [2.1, 1.7, 1.4]}}, "backward": {"rev-vdW-DF2_zero_point_change_to_the_top_eV": -0.04, "rev-vdW-DF2_prefactor_over_the_top_at_300_°C_per_s": "9.4e+13", "log10_rate_constant_per_s": {"rev-vdW-DF2": [4.4, 6.1, 7.4], "r²SCAN+rVV10": [2.3, 4.4, 5.9], "optB88-vdW": [5.0, 6.6, 7.8], "RPBE": [6.9, 8.2, 9.2], "range": [4.6, 3.8, 3.3], "range_without_RPBE": [2.7, 2.2, 1.9]}}}, "in_rev-vdW-DF2": {"apart": {"CH2CHCH2*": "C to 1 Co and 1 Si; C to 1 Co; C to 1 Si", "CH2CHCH*": "C to 1 Co and 1 Si; C to 1 Co; C to 1 Si", "H*": "H to 1 Co and 1 Si"}, "along_the_path": {"before": {"eV_against_the_top_on_the_structures_mesh": -0.28, "parting_C6–H8_Å": 1.15, "bonded": "C to 1 Si"}, "top": {"eV_against_the_top_on_the_structures_mesh": 0.0, "parting_C6–H8_Å": 1.62, "bonded": "C to 1 Co and 1 Si; H to 1 Co"}, "after": {"eV_against_the_top_on_the_structures_mesh": -0.1, "parting_C6–H8_Å": 2.14, "bonded": "C to 1 Co and 1 Si; H to 1 Co and 1 Si"}}, "at_the_top": {"bonds_to_the_slab_Å": {"C6–Si(s)": [1.86], "C6–Co(s)": [2.2], "H8–Co(s)": [1.55]}, "own_bonds_Å": {"C1–H2": 1.09, "C1–H3": 1.09, "C1–C4": 1.34, "C4–H5": 1.1, "C4–C6": 1.46, "C6–H7": 1.1}, "bader_charge_e": -0.84, "bader_charges_e": {"C1": -0.04, "H2": 0.02, "H3": 0.03, "C4": -0.01, "H5": 0.02, "C6": -0.78, "H7": 0.04, "H8": -0.12}, "work_function_eV": {"clean": 5.15, "with_it": 4.77}, "d_band_centre_of_the_bonded_atoms_when_clean_eV": -1.26, "largest_move_of_a_slab_atom_Å": 0.25, "wavenumbers_cm-1": "755i 64 84 196 235 274 350 506 631 694 892 941 963 1026 1121 1193 1287 1404 1597 1726 2964 3030 3046 3138", "structure_Å": "C1 0.00 0.00 3.74; H2 -1.01 -0.12 4.15; H3 0.83 -0.09 4.44; C4 0.21 0.25 2.44; H5 1.23 0.36 2.07; C6 -0.87 0.42 1.46; H7 -1.87 0.44 1.91; H8 -1.24 -1.08 0.99; Co(s) -0.76 -0.69 -0.43; Si(s) -0.75 1.64 0.05"}}, "run_times": ["a search for a fragment's poses with the learned potential PET-MAD (116 atoms): 885 s on 16 vCPUs (AMD EPYC).", "a search for a step's saddles with the learned potential PET-MAD (116 atoms): 797 s on 16 vCPUs (AMD EPYC).", "rev-vdW-DF2 search for a saddle and its ends in our DFT code, with the learned potential PET-MAD choosing the steps, 2 runs (116 atoms): 550 to 922 s each on 16 vCPUs (AMD EPYC).", "rev-vdW-DF2 relaxation of a slab in our DFT code (108 atoms): 32 s on 16 vCPUs (AMD EPYC).", "rev-vdW-DF2 single point on a slab in our DFT code, with a search for lower electronic states, 3 runs (108 to 116 atoms): 19 to 415 s each on 16 vCPUs (AMD EPYC).", "r²SCAN+rVV10 single point on a slab in our DFT code, with a search for lower electronic states, 2 runs (108 to 116 atoms): 115 to 204 s each on 16 vCPUs (AMD EPYC).", "optB88-vdW single point on a slab in our DFT code, with a search for lower electronic states, 2 runs (108 to 116 atoms): 45 to 97 s each on 16 vCPUs (AMD EPYC).", "RPBE single point on a slab in our DFT code, with a search for lower electronic states, 2 runs (108 to 116 atoms): 34 to 64 s each on 16 vCPUs (AMD EPYC).", "searches for saddles and their ends with a learned potential, and not DFT (116 atoms): 28 s on one shared H100.", "rev-vdW-DF2 force constants of an adsorbate by finite differences in our DFT code, 2 runs (116 atoms): 438 to 711 s each on 16 vCPUs (AMD EPYC)."]}